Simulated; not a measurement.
{"formula": "CrF3", "space_group": "Pm-3m", "property": "altermagnetism and spin splitting", "method": {"name": "r²SCAN+U (U = 1 eV on Cr)", "program": "dft", "known_error": "Its classing of a given order agreed with a second analysis for all 137 antiferromagnets in our tests, so it is as sure as the calculated order and structure."}, "notes": ["In the calculated order, spins are opposed in all of the Cr–Cr pairs at 3.81 Å and in none at 5.39 Å. The real crystal's pattern can be another.", "The remaining notes are on the crystal's structure and ground state.", "In our tests on five chlorides and bromides, the gap in r²SCAN with a U was up to 1.5 eV too narrow. We have tested no fluoride, whose gap may be several eV too narrow.", "r²SCAN+U can choose the wrong magnetic order, or give one to a crystal that really has none."], "values": {"is_altermagnet": false, "largest_spin_moment_within_a_sphere_μB": 2.39}, "measured": ["Measured on CrF3 (R-3c): ordered moment 3 μB (for Cr, 4.2 K).", "Measured on CrF3 (rhombohedral VF3 type, R-3c): ordered moment 3 μB (for Cr, neutron diffraction)."], "structure": {"cell": {"a": 3.811}, "sites": [["Cr", "1a", 0, 0, 0], ["F", "3d", 0.5, 0, 0]], "relaxed_in": "r²SCAN+U (U = 1 eV on Cr)", "starting_structure": "a calculated one from the Alexandria database"}, "ground_state": {"method": "r²SCAN+U", "program": "dft", "energy_above_hull_meV_per_atom": 34, "magnetic_order": "antiferromagnetic"}, "notes_on_the_results": {"notes": ["It isn't an altermagnet, since a translation takes one spin's atoms to the other's, which makes the two spins' bands the same at every k-point. None of the orders that were searched is one.", "The remaining notes are on the crystal's structure and ground state.", "The crystal lies 34 meV per atom above another structure of this formula, a measured one (COD 2102652) in space group R-3c."]}}